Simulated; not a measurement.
{"material": "amorphous Ge₃₆Se₆₄", "nominal_atomic_percent": {"Ge": 36.0, "Se": 64.0}, "how_its_cells_were_made": "A learned potential (a NEP) cooled 6 melts of about 100 atoms (starting temperature 1200 K) at 0.7 K/ps, under 0.3 GPa, and another, PET-MAD, annealed them. VASP, in r²SCAN+rVV10 without spin, then relaxed each glass's atoms and volume at 0 K. The melts were cooled under a load, which was chosen to bring six trial glasses near their measured densities. So fast a quench leaves more disorder than a real glass has, and the composition may really crystallise or unmix.", "cell": "Number 4 of 6. One cell's values scatter about the glass's.", "atoms_in_the_cell": {"Ge": 36, "Se": 64}, "structure": {"method": "A learned potential's quench, last relaxed in r²SCAN+rVV10 by our DFT code.", "cubic_cell_side_angstrom": 14.433, "positions_angstrom": {"Ge": [[9.78, 4.02, 5.98], [6.98, 0.06, 6.59], [7.44, 8.18, 12.2], [13.13, 4.41, 13.73], [6.67, 3.55, 14.32], [2.98, 6.2, 8.74], [5.13, 5.99, 10.27], [9.98, 0.94, 8.33], [10.14, 8.11, 10.55], [6.97, 9.3, 4.05], [1.13, 5.95, 11.94], [5.43, 7.2, 5.81], [2.58, 4.76, 5.63], [2.2, 13.9, 4.31], [13.17, 5.05, 4.78], [4.96, 0.22, 14.33], [10.07, 13.26, 5.47], [7.62, 12.5, 13.73], [10.27, 10.65, 12.45], [1.04, 14.32, 8.08], [3.8, 5.92, 13.95], [12.91, 8.16, 3.2], [10.37, 14.11, 11.9], [13.25, 0.85, 0.62], [11.92, 6.19, 7.88], [5.33, 9.46, 9.09], [1.2, 6.93, 0.96], [4.6, 12.15, 11.78], [10.5, 10.36, 4.43], [6.09, 3.69, 5.79], [14.14, 11.01, 2.4], [1.33, 13.5, 0.53], [9.63, 2.97, 13.55], [2.28, 11.73, 9.3], [14.01, 3.26, 7.74], [4.91, 12.44, 4.39]], "Se": [[6.4, 11.31, 2.91], [10.0, 6.31, 6.48], [4.71, 0.11, 12.0], [0.09, 3.65, 12.04], [7.99, 3.83, 4.37], [5.75, 12.49, 6.57], [8.64, 3.47, 1.21], [6.12, 5.89, 0.02], [6.28, 5.53, 7.26], [11.07, 12.48, 3.46], [2.98, 7.14, 6.23], [5.72, 7.31, 3.47], [9.42, 11.18, 6.4], [0.99, 0.79, 5.88], [12.39, 4.38, 9.27], [5.85, 10.95, 13.43], [4.34, 4.04, 4.2], [2.51, 3.9, 7.83], [3.07, 9.81, 8.22], [0.76, 0.83, 13.52], [5.52, 1.85, 7.16], [11.27, 8.53, 12.63], [9.06, 3.1, 8.01], [3.51, 4.81, 11.83], [0.2, 11.46, 0.1], [0.45, 14.19, 2.7], [8.11, 13.51, 11.65], [9.38, 11.2, 0.15], [13.9, 6.44, 6.54], [7.62, 2.84, 12.26], [11.8, 8.34, 8.89], [7.08, 14.19, 0.86], [13.53, 6.75, 14.29], [3.58, 12.9, 0.75], [10.96, 4.72, 12.72], [3.25, 13.84, 8.77], [8.72, 10.1, 10.67], [2.68, 11.59, 4.62], [2.37, 11.39, 11.68], [6.58, 9.18, 6.42], [4.41, 0.24, 3.8], [11.87, 3.08, 5.29], [8.4, 0.36, 4.73], [12.96, 3.17, 1.29], [10.85, 1.47, 10.47], [5.02, 8.24, 11.36], [11.83, 12.27, 11.68], [0.89, 8.13, 3.03], [11.94, 6.03, 3.03], [2.86, 8.09, 14.1], [14.23, 1.43, 9.35], [0.97, 6.94, 9.68], [0.85, 4.19, 4.04], [2.35, 4.85, 1.08], [11.62, 14.42, 6.89], [4.66, 2.48, 0.6], [12.43, 9.25, 5.25], [10.71, 0.83, 13.99], [9.15, 8.83, 3.22], [8.22, 13.83, 8.51], [0.1, 12.15, 8.47], [12.22, 9.62, 1.52], [5.79, 11.77, 9.8], [8.46, 6.5, 10.52]]}}, "density": {"method": "The volume that VASP's r²SCAN+rVV10 gave after the learned potential's quench.", "known_error": "It was about 4% under the measured density in 32 chalcogenide glasses and films.", "g_per_cm3": 4.24}, "thermal_conductivity": {"method": "Calculated by the harmonic theory of Allen and Feldman, in r²SCAN+rVV10 without spin, by our plane-wave PAW DFT code. That relaxed the cell's atoms again at its volume, to 0.003 eV/Å, and found its force constants by perturbation theory, at 300 eV and Γ. They were interpolated to 4×4×4 wavevectors, with the long-ranged forces of the Born charges. A mode's diffusivity sums its couplings to the others by the heat flux, and we gave that sum's delta function a Gaussian's standard deviation of 0.42 meV, which is four spacings of the lower half of the modes. The modes have Bose–Einstein statistics, and the structure is frozen at every temperature. Anharmonicity, the long free paths of sound waves, any electrons' heat and a film's interfaces are left out.", "known_error": "It usually reads low, and it failed its check on changes. For about 35 chalcogenide glasses and films at room temperature, it gave a median of about 0.75 of the measured value, and 0.6 to 1.15 for eight in ten. Most bulk selenides read about 0.7, as did Ge₂Sb₂Te₅, the best-measured film, while one laboratory's films and two Te-rich glasses mostly read high. It followed the changes among bulk Ge–Ga–Se glasses, but among like tellurides it did worse than assuming none. Other temperatures are unchecked, and many such glasses soften or crystallise below 600 K.", "at_300_k_w_per_m_k": 0.174, "along_x_y_and_z_at_300_k_w_per_m_k": [0.194, 0.187, 0.142], "by_temperature_w_per_m_k": {"100 K": 0.15, "150 K": 0.163, "200 K": 0.169, "250 K": 0.172, "300 K": 0.174, "400 K": 0.176, "500 K": 0.177, "600 K": 0.178}}, "dielectric_response": {"method": "Perturbation theory in r²SCAN+rVV10 by our DFT code, on one shifted k-point, with the ions' part from the harmonic modes at Γ. One soft mode can dominate that part in a cell.", "known_error": "These weren't checked against measurements, and defect levels in a quenched cell's gap can inflate them. In 99 chalcogenide cells the electronic constant was a median 6% above that of a method in VASP, and the static one 9%.", "electronic_dielectric_constant": 6.61, "static_dielectric_constant": 9.61, "mean_born_charges_e": {"Ge": 2.35, "Se": -1.32}}, "run_times": ["r²SCAN+rVV10 relaxation, perturbation theory with a field and Allen–Feldman sums in our DFT code (100 atoms): 1,310 s on 16 vCPUs (AMD EPYC)."]}